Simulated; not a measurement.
{"formula": "TiVSb", "space_group": "I4/mmm", "property": "magnetocrystalline anisotropy and orbital moments", "method": {"name": "r²SCAN with spin–orbit coupling, in the projected form, by second variation, summed by tetrahedra, without the spins' canting", "program": "dft", "known_error": "On 20 ferromagnetic metals in our tests, given their measured structures and orders, it had the measured easy direction for 16 and the anisotropy constant within a factor of two for 10, but another order can reverse its sign. r²SCAN has no unique form for spins that can tilt. On 60 random magnets with small cells, in the DFT code but with smearing, older PAW data and coarser k-meshes, the spin–orbit part in its multicollinear form, which we trust less, differed from the projected form's by a median of 21%, and had the other sign for 6."}, "notes": ["In the calculated order, spins are opposed in all of the V–V pairs at 2.79 Å and in none at 3.94 Å. The real crystal's pattern can be another.", "The anisotropy is for 0 K, and includes the dipolar energy. We haven't tested the orbital moments against measurements."], "caution": "The crystal's structure or ground state is in some doubt; see the notes after the results.", "values": {"anisotropy_constant_MJ_per_m3": -0.004, "anisotropy_energy_meV_per_magnetic_atom": -0.0013, "easy_plane_at_right_angles_to": "c", "direction_is_clear_of_the_k_point_error": false, "orbital_moments_μB": {"spins along c": {"V": -0.017}, "spins along a": {"V": -0.008}}}, "structure": {"cell": {"a": 3.942, "c": 13.819}, "sites": [["Ti", "4e", 0, 0, 0.1572], ["V", "4c", 0, 0.5, 0], ["Sb", "4e", 0, 0, 0.3596]], "relaxed_in": "r²SCAN", "starting_structure": "a calculated one from the Alexandria database"}, "ground_state": {"method": "r²SCAN", "program": "dft", "energy_above_hull_meV_per_atom": 15, "magnetic_order": "antiferromagnetic"}, "notes_on_the_results": {"notes": ["Spin–orbit coupling is added to the collinear state by second variation. In r²SCAN the spin moments within atomic spheres are V ±1.06 μB.", "The spins come out lying in the plane at right angles to c. Along c they cost 0.0013 meV per magnetic atom more, so K = −0.0040 MJ/m³, to within about 0.0039 from the k-points and how they are summed. K is too near its error, so which direction is easier isn't settled.", "In meV per magnetic atom, the energy along a less that along c is made of −0.0080 from spin–orbit coupling in second variation with smearing, +0.0002 from removing the smearing and +0.0065 from the dipolar fields between the atoms (without a sample's shape). Half the change in each element's spin–orbit energy is Ti +0.0071, V −0.0053, Sb −0.0107. That splits what two elements cause together equally between them, and would add up to the first part if second order were exact.", "Orbital moments are means over a site's atoms, projected on orthogonalised (Löwdin) atomic orbitals, in second variation, and positive where parallel to the atom's spin.", "The dipolar part is summed over the spin density of the run without spin–orbit coupling. It leaves out each atom's field on itself, taking an atom to be all the points that lie nearest to it. With touching spheres as the atoms, it would be +0.0067 meV per magnetic atom, in place of +0.0065.", "In its projected form, r²SCAN sees the spin density only along the direction that is being tested, so a tilt of the spins away from that direction has no exchange field. Symmetry lets the spins cant when they lie along some of these directions. The projected form leaves out the energy of that canting, which can exceed the whole anisotropy, and reverse its sign.", "The finest k-mesh has 4,096 points. The directions' energies are summed on it by tetrahedra, which have no smearing but converge more slowly with the k-mesh. The density, the spin and orbital moments and the elements' shares have a Gaussian smearing of 0.1 eV. The PAW data and the cutoff, of 429 eV, are the defaults of the DFT code.", "The remaining notes are on the crystal's structure and ground state.", "Only some starts reach its moments, and DFT often gives such a metal moments that the real one lacks, so this one's may not be real."]}, "run_times": {"this_property": ["r²SCAN single point (6 atoms, 512 k-points, spin-polarised): 19 s on 4 vCPUs (Intel Xeon).", "NumPy and SciPy, dipolar sum over the spin density: 3 s on 4 vCPUs (Intel Xeon).", "r²SCAN single point with force-theorem magnetic anisotropy, continued from the converged state, 2 runs (6 atoms, 512 k-points, spin-polarised): 51 s and 2.6 min (4,096-point k-mesh for the non-self-consistent bands) on 4 vCPUs (Intel Xeon).", "Together these used 15 vCPU-minutes."]}}